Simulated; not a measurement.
{"formula": "Y2Pd5In", "space_group": "I4mm", "property": "Bader charges", "method": {"name": "r²SCAN, with Bader's analysis of the density", "program": "our DFT code", "known_error": "In our tests on over 100 crystals, our DFT code's and VASP's mean charges of an element differed by 0.01 e in the median, and by about 0.3 e at most, in perchlorates, where our DFT code's match a calculation with all the electrons."}, "notes": ["Sites are numbered by element in the order of the structure's list, and are given only where an element's atoms differ by 0.05 e or more.", "A Bader charge is not an oxidation state: in a salt it's usually smaller, and in an alloy it also counts how the atoms share the space.", "Our own script averages the atoms' charges, and gives any maximum of the density on a bond between two like atoms of a non-metal or metalloid to those atoms.", "Electrons between the atoms, as in an electride, count as an atom's unless the density has a maximum there."], "structure": {"cell": {"a": 6.331, "c": 7.353}, "sites": [["Y", "4b", 0, 0.5, 0], ["Pd", "2a", 0, 0, 0.0183], ["Pd", "8c", 0.2218, 0.2218, 0.7403], ["In", "2a", 0, 0, 0.4094]], "relaxed_in": "r²SCAN", "starting_structure": "a calculated one from the Alexandria database"}, "values": {"mean_charges_e": {"Y": 1.73, "Pd": -0.74, "In": 0.25}, "charges_of_unlike_sites_e": {"Pd1": -0.51, "Pd2": -0.8}, "mean_basin_volumes_Å3": {"Y": 14.0, "Pd": 20.1, "In": 18.9}}, "ground_state": {"method": "r²SCAN", "program": "our DFT code", "energy_above_hull_meV_per_atom": 95, "magnetic_order": "none"}, "run_times": {"this_property": ["Our DFT code, r²SCAN single point with Bader charges (8 atoms, 576 k-points): 37 s on 4 vCPUs (Intel Xeon)."]}}